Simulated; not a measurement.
{"formula": "SnS", "space_group": "Cmcm", "property": "Seebeck coefficient against doping and temperature", "of": {"carriers": "electrons"}, "method": {"name": "Boltzmann equation at a constant relaxation time, on HSE06's bands with spin–orbit coupling, as our own script fitted them to its levels and r²SCAN's", "program": "The DFT code and BoltzTraP2 26.3.1", "known_error": "In our tests on 16 doped crystals with gaps under 1 eV in r²SCAN, it missed 66 measured coefficients by 20 μV/K in the median, and nine in ten by under 70."}, "notes": ["BoltzTraP2 interpolated the bands from 609 k-points that symmetry leaves distinct, and misses further points near the edges by about 1 meV.", "The undoped values hang on the gap, and the coefficient above all on the assumption that electrons and holes have the same relaxation time. At 300 and 600 K they hold only for a perfect crystal, since a real one's defects can outnumber so few carriers. At 300 K the coefficient can be tens of μV/K off, since the sums count no state over 18 kT from the Fermi level.", "Each mass is that of one parabolic band with as many electrons and the same conductivity or Seebeck coefficient. Those are of the electrons alone, and count the undoped crystal's own among them.", "The values without an axis are for grains of all orientations side by side.", "While one sign of carrier conducts, the coefficient depends on how the relaxation time changes with energy, and not on its length. The second set of values has scattering in proportion to the density of states, which in doped crystals missed measurements by more, nearly always falling short, and sometimes had the wrong sign.", "Doping only moves the Fermi level in the static crystal's bands, which is crude at 10²¹ per cm³. Phonon drag and polarons are left out, and whether the crystal can be so doped or so heated isn't calculated.", "The remaining notes are on the crystal's structure and ground state.", "A real form can lie above another if it is made at high pressure or temperature. DFT can also misrank two forms, as r²SCAN puts rutile above anatase, and hcp Co above bcc."], "caution": "Some of these results are doubtful; see the notes after them.", "structure": {"cell": {"a": 4.062, "b": 11.565, "c": 4.063}, "sites": [["Sn", "4c", 0, 0.1251, 0.25], ["S", "4c", 0, 0.3476, 0.25]], "relaxed_in": "r²SCAN+rVV10", "starting_structure": "a measured one from the Crystallography Open Database"}, "values": {"net_doping_per_cm3": [1e+18, 1e+19, 1e+20, 1e+21], "seebeck_coefficient_microvolt_per_K": {"300 K": [-360, -173, -49, null], "600 K": [-440, -256, -100, null], "900 K": [-167, -310, -156, null]}, "seebeck_coefficient_with_scattering_by_density_of_states_microvolt_per_K": {"300 K": [-313, -135, -30, null], "600 K": [-391, -210, -56, null], "900 K": [-159, -248, -81, null]}, "seebeck_coefficient_by_axis_microvolt_per_K": {"a": {"300 K": [-361, -175, -51, null], "600 K": [-432, -263, -119, null], "900 K": [38, -328, -203, null]}, "b": {"300 K": [-359, -173, -49, null], "600 K": [-447, -255, -96, null], "900 K": [-437, -310, -143, null]}, "c": {"300 K": [-361, -174, -50, null], "600 K": [-398, -261, -118, null], "900 K": [268, -293, -196, null]}}, "conductivity_over_relaxation_time_1e18_per_ohm_m_s": {"300 K": [0.13, 1.3, 12, null], "600 K": [0.13, 1.3, 12, null], "900 K": [0.26, 1.3, 12, null]}, "conductivity_over_relaxation_time_by_axis_1e18_per_ohm_m_s": {"a": {"300 K": [0.037, 0.37, 3.6, null], "600 K": [0.037, 0.37, 3.8, null], "900 K": [0.11, 0.4, 4.2, null]}, "b": {"300 K": [0.31, 3.1, 30, null], "600 K": [0.31, 3.0, 29, null], "900 K": [0.45, 2.9, 28, null]}, "c": {"300 K": [0.043, 0.43, 4.2, null], "600 K": [0.045, 0.43, 4.3, null], "900 K": [0.23, 0.47, 4.8, null]}}, "undoped_seebeck_coefficient_microvolt_per_K": {"300 K": 272, "600 K": 127, "900 K": 70}, "undoped_seebeck_coefficient_with_scattering_by_density_of_states_microvolt_per_K": {"300 K": 414, "600 K": 134, "900 K": 31}, "undoped_seebeck_coefficient_by_axis_microvolt_per_K": {"a": {"300 K": 697, "600 K": 389, "900 K": 269}, "b": {"300 K": -844, "600 K": -526, "900 K": -417}, "c": {"300 K": 911, "600 K": 541, "900 K": 409}}, "undoped_conductivity_over_relaxation_time_1e18_per_ohm_m_s": {"300 K": 3.9e-05, "600 K": 0.022, "900 K": 0.24}, "undoped_conductivity_over_relaxation_time_by_axis_1e18_per_ohm_m_s": {"a": {"300 K": 2.2e-05, "600 K": 0.012, "900 K": 0.13}, "b": {"300 K": 4e-05, "600 K": 0.024, "900 K": 0.28}, "c": {"300 K": 5.5e-05, "600 K": 0.03, "900 K": 0.32}}, "undoped_carriers_of_each_sign_per_cm3": {"300 K": 110000000000000.0, "600 K": 7e+16, "900 K": 8.5e+17}, "fermi_level_above_the_conduction_band_bottom_eV": {"300 K": [-0.04, 0.03, 0.21, null], "600 K": [-0.14, -0.01, 0.2, null], "900 K": [-0.23, -0.07, 0.18, null]}, "conductivity_mass_in_electron_masses": {"300 K": [0.22, 0.22, 0.23, null], "600 K": [0.22, 0.22, 0.23, null], "900 K": [0.22, 0.22, 0.23, null]}, "seebeck_mass_in_electron_masses": {"300 K": [0.35, 0.35, 0.36, null], "600 K": [0.36, 0.36, 0.39, null], "900 K": [0.39, 0.4, 0.47, null]}, "highest_power_factor_over_relaxation_time_1e10_W_per_m_K2_s": {"300 K": 11, "600 K": 41, "900 K": 82}, "doping_at_that_power_factor_per_cm3": {"300 K": 5e+20, "600 K": 5e+20, "900 K": 6e+20}, "seebeck_coefficient_at_that_power_factor_microvolt_per_K": {"300 K": -44, "600 K": -79, "900 K": -106}, "with_a_coefficient_of_at_least_100_microvolt_per_K": {"highest_power_factor_over_relaxation_time_1e10_W_per_m_K2_s": {"300 K": 4.1, "600 K": 12}, "doping_at_that_power_factor_per_cm3": {"300 K": 2e+19, "600 K": 1e+20}, "seebeck_coefficient_at_that_power_factor_microvolt_per_K": {"300 K": -133, "600 K": -100}}, "gap_of_these_bands_eV": 0.55}, "ground_state": {"method": "r²SCAN+rVV10", "program": "dft", "energy_above_hull_meV_per_atom": 23, "magnetic_order": "none"}, "notes_on_the_results": {"notes": ["The bands are r²SCAN's, corrected by a fit to HSE06's own levels at 66 k-points. Near the edges the fit misses a point that is left out of it by about 3 meV, on average.", "The bands have a gap of 0.55 eV, against a gap of 0.31 eV in r²SCAN with spin–orbit coupling.", "Within 0.3 eV of their bottom, the conduction bands have minima at the zone-boundary point k = (0, 1, 0) (one valley). Here k is in the reciprocal axes of the conventional cell. Valleys with a barrier of under 15 meV between them count as one.", "The undoped crystal's own electrons and holes change the coefficient by 10 μV/K or more up to 10¹⁸ per cm³ at 900 K, and the second set's often at heavier doping and lower temperature too. Those values hang on the gap, and on giving electrons and holes the same relaxation time.", "A null Seebeck coefficient at one doping is where the Fermi level would lie over 0.5 eV beyond the gap, which wasn't calculated.", "The highest power factor is sought among the dopings of 10¹⁷ to 10²¹ per cm³ that give the coefficient the carriers' own sign, and leave the Fermi level within 0.5 eV of the gap. At 300, 600 and 900 K it is still rising at one of those limits. At 300 and 600 K its coefficient is under 100 μV/K in size, so the carriers' own conduction of heat would leave a poor thermoelectric.", "The remaining notes are on the crystal's structure and ground state.", "The crystal lies 23 meV per atom above another structure of this formula, a measured one (COD 8104281) in space group Pnma.", "In r²SCAN+rVV10, a gap as narrow as this crystal's is often half the real one, or less."]}, "run_times": {"this_property": ["r²SCAN single point, 2 runs (4 atoms): 4 s (120 k-points) and 5 s (400 k-points) on 4 vCPUs.", "r²SCAN single point with band energies, 4 runs (4 atoms, 240 k-points): from 3 s (bands at 10 k-points) to 15 s (bands at 239 k-points) on 4 vCPUs, summing to 27 s.", "r²SCAN+SOC single point with band energies, 4 runs (4 atoms, 200 k-points): from 6 s (bands at 84 k-points) to 11 s (bands at 225 k-points) on 16 vCPUs (AMD EPYC), summing to 36 s.", "r²SCAN+SOC single point with band energies, 4 runs (4 atoms, 200 k-points): from 8 s (bands at 19 k-points) to 10 s (bands at 9 k-points) on 4 vCPUs (AMD EPYC), summing to 36 s.", "Gaussian-process model of a hybrid's correction to the bands, 3 runs: 2 s each on 4 vCPUs (AMD EPYC), summing to 6 s.", "HSE06+SOC single point with band energies, 2 runs (4 atoms, 75 k-points, light settings): 30 s (bands at 28 k-points) and 32 s (bands at 20 k-points) on 16 vCPUs (AMD EPYC).", "BoltzTraP2, band interpolation and Boltzmann transport (4 atoms, 4 bands, 609 irreducible k-points): 30 s on 4 vCPUs (AMD EPYC).", "BoltzTraP2, band interpolation and search for valleys (4 atoms, 4 bands, 609 irreducible k-points): 25 s on 4 vCPUs (AMD EPYC).", "Together these used 35 vCPU-minutes."]}}